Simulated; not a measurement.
{"formula": "AgBi2Se3Cl", "space_group": "P2_1/m", "property": "point defect", "of": {"defect": "Sn on Bi's site", "site": ["Bi", "2e", 0.1912, 0.25, 0.9329]}, "method": {"name": "r²SCAN+rVV10 supercell at one k-point, searched from several starting structures in PBEsol, corrected for its size, and set against HSE06's band edges", "program": "VASP 6.6.1, with our DFT code for the band edges and the permittivity, and pydefect 0.10.1 for the correction"}, "notes": ["Only the nearest neighbours are listed, so longer bonds may be left out.", "The remaining notes are on the crystal's structure and ground state.", "r²SCAN+rVV10 puts Cu's and Ag's filled d levels too high, so such a compound's gap is typically 0.6 to 1.1 eV too narrow, and can close.", "With spin–orbit coupling a gap in r²SCAN+rVV10 is usually too narrow, so it needn't be nearer the real one than the gap without."], "caution": "Some of these results are doubtful; see the notes after them.", "structure": {"cell": {"a": 8.025, "b": 4.105, "c": 11.145, "beta": 104.13}, "sites": [["Ag", "2e", 0.0488, 0.25, 0.4136], ["Bi", "2e", 0.1912, 0.25, 0.9329], ["Bi", "2e", 0.5334, 0.25, 0.3425], ["Se", "2e", 0.0458, 0.25, 0.151], ["Se", "2e", 0.2024, 0.25, 0.6649], ["Se", "2e", 0.69, 0.25, 0.5884], ["Cl", "2e", 0.5948, 0.25, 0.9021]], "relaxed_in": "r²SCAN+rVV10", "starting_structure": "a measured one from the Crystallography Open Database"}, "values": {"host_band_gap_eV": 1.1, "stable_charges": [1, -1], "transition_levels": [{"charges": "+1/-1", "above_valence_band_eV": 0.46, "below_conduction_band_eV": 0.64}], "formation_energy_with_fermi_level_at_valence_band_top_eV": {"+1": 0.09, "0": 0.95, "-1": 1.01}, "formation_energy_with_fermi_level_in_mid_gap_eV": 0.46, "growth_for_these_energies": {"favours_the_defect": "most", "chemical_potentials_from_elements_at_0_K_eV": {"Sn": -0.95, "Bi": -0.87}, "in_equilibrium_with": ["solid BiSeCl from the Materials Project", "solid AgSnSe₂ from the Materials Project"]}}, "ground_state": {"method": "r²SCAN+rVV10", "program": "our DFT code", "energy_above_hull_meV_per_atom": 0, "magnetic_order": "none"}, "notes_on_the_results": {"notes": ["Charges from +1 to −1 were calculated, in a supercell of 56 atoms whose images lie 11.5 Å apart. There, at one mean-value k-point, away from Γ, VASP relaxed ten defect structures with PBEsol, and then, with r²SCAN+rVV10, the best at each charge that the defect held. A relaxation stops, often at its first step in the second functional, once it is predicted to gain under 4 meV more in the first or 8 meV in the second, and that gain is counted. One that runs out of steps may have up to 50 meV left. The size correction (after Kumagai and Oba) uses a static permittivity of 21 to 115 by axis. Of two sites it is on the one that is lowest at a charge of −1, by 0.03 eV in PBEsol. Its other charges were started only there, and on another site its levels may differ.", "Aligned by the mean electrostatic potential, HSE06's valence-band top lies 0.28 eV below r²SCAN+rVV10's, and its conduction-band bottom 0.13 eV above r²SCAN+rVV10's, whose gap is 0.69 eV with the supercell's settings. These values leave out spin–orbit coupling, which narrows the ground state's gap by 0.23 eV. Unless it is said below, a deep level stays put while those edges move, so its depth changes by that edge's shift.", "The level (+1/−1) takes more than one electron at once (negative U), and there the charge 0 lies 0.40 eV higher.", "At a charge of −1, it has 4 Se at 2.85 to 3.06 Å and 3 Cl at 3.05 to 3.37 Å, where Bi had 4 Se at 2.80 to 3.01 Å and 3 Cl at 3.00 to 3.34 Å. At a charge of +1, it has 2 Cl at 2.59 to 2.64 Å and 4 Se at 2.68 to 2.75 Å, where Bi had 4 Se at 2.80 to 3.01 Å and 3 Cl at 3.00 to 3.34 Å (of which 1 Cl is now 3.99 Å away), and lies 0.3 Å off the site.", "Cl₂ is taken as no richer than at 1000 K and 1 bar, and all else is at 0 K. With the Fermi level less than 0.09 eV below the conduction-band bottom its energy is below zero, so it would form until it had pushed the Fermi level back."], "on_the_method": {"known_error": "Twenty donors' levels were 0.15 eV from measured ones on average, but the seven deeper than 0.1 eV were 0.4 off and the worst 1.4; formation energies were 0.5 eV off for Schottky and Frenkel pairs, nearly all in halides, and a like calculation of neutral oxygen vacancies was 0.8 eV off."}}, "run_times": {"this_property": ["Our DFT code, r²SCAN single point (14 atoms, 30 k-points): 15 s on 4 vCPUs (AMD EPYC).", "Our DFT code, r²SCAN single point (14 atoms, 120 k-points): 10 s on 16 vCPUs (AMD EPYC).", "Our DFT code, r²SCAN single point with band energies, 2 runs (14 atoms, 70 k-points): 16 s (bands at 79 k-points) and 20 s (bands at 134 k-points) on 16 vCPUs (AMD EPYC).", "Our DFT code, r²SCAN single point with band energies, 3 runs (14 atoms, 70 k-points): from 20 s (bands at 5 k-points) to 22 s (bands at 10 k-points) on 4 vCPUs (AMD EPYC), summing to 63 s.", "Our DFT code, HSE06 single point with band energies (14 atoms, 48 k-points, bands at 6 k-points): 5.1 min on 16 vCPUs (AMD EPYC).", "Our DFT code, HSE06 single point (14 atoms, 48 k-points): 3.6 min on 16 vCPUs (AMD EPYC).", "Our DFT code, r²SCAN single point with band energies (14 atoms, 70 k-points, bands at 4 k-points): 19 s on 4 vCPUs (AMD EPYC).", "Our DFT code, r²SCAN DFPT Γ-point phonons, permittivity and Born charges with their ground state (14 atoms, 70 k-points, 270-point k-mesh for the density and further k-points of its own for the field's response): 5.3 min on 16 vCPUs (AMD EPYC).", "Our DFT code, r²SCAN DFPT Γ-point phonons with their ground state (14 atoms, 240 k-points): 2.6 min on 16 vCPUs (AMD EPYC).", "pydefect, finite-size charge corrections, 9 runs: 2 to 4 s each on 4 vCPUs, summing to 27 s.", "Its runs, timed or not, include those on the perfect crystal, and any on an element, but not those behind its hull of competing phases."]}}